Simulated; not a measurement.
{"formula": "Y2Ag3Au2", "space_group": "Cmmm", "property": "orbital make-up of the electronic states", "method": {"name": "r²SCAN, with Löwdin's projections of the states", "program": "our DFT code", "known_error": "In our tests on 61 crystals, our DFT code and VASP agreed within 0.05 eV on a centre and 1 point on a share nine times in ten, but another choice of orbitals often changes a share by 10 to 60% of itself, and typically moves a centre by 0.1 eV, or by 0.3 for an early metal's d and 0.7 for a metal's p."}, "notes": ["Our DFT code projects the states on free atoms' orbitals, made orthogonal by Löwdin's method, and our own script averages over energy, so counts and shares are approximate.", "A shell's centre is the mean energy of the middle 80% of its filled states, over all its element's atoms, and its marks are the means around their 10% and 90% points. Its count includes its share of the bonds, so a formally empty shell has one too.", "Energies are from the Fermi level, and states are counted down to −12 eV, or −17 for Y 4d. A shell may have gaps between its marks, so its centre is a mean and needn't be a level. Weight in a distant band can pull a mark far out, and the centre too.", "Densities of states are of both spins, and are converged to about 5%, except beside narrow peaks and in dips. Those at the Fermi level are averaged over about 0.1 eV, so beside a steep edge they take in its tail.", "The d shell of Y is wide enough to take in part of the neighbours' states, so its weight in the filled states and at the Fermi level can be too high.", "These states are calculated without spin–orbit coupling, which would split Au 5d."], "caution": "Some of these results are doubtful; see the notes after them.", "structure": {"cell": {"a": 4.045, "b": 20.487, "c": 3.611}, "sites": [["Y", "4i", 0, 0.1506, 0], ["Ag", "2a", 0, 0, 0], ["Ag", "4j", 0, 0.4344, 0.5], ["Au", "4j", 0, 0.2952, 0.5]], "relaxed_in": "r²SCAN", "starting_structure": "a calculated one from the Alexandria database"}, "values": {"filled_shells": {"Y 4d": {"electrons_per_atom": 2.1, "centre_eV": -2.85, "lower_mark_eV": -6.1, "upper_mark_eV": -0.4}, "Ag 4d": {"electrons_per_atom": 9.8, "centre_eV": -4.94, "lower_mark_eV": -5.9, "upper_mark_eV": -3.9}, "Au 5d": {"electrons_per_atom": 9.6, "centre_eV": -5.33, "lower_mark_eV": -6.5, "upper_mark_eV": -4.0}}, "states_at_the_fermi_level_per_eV_per_atom": 0.41, "mean_states_per_eV_per_atom_in_ranges_from_the_fermi_level": {"−1.5 to 0 eV": 0.35, "−0.3 to 0 eV": 0.37, "0 to 0.3 eV": 0.48, "0 to 1.5 eV": 0.63}, "shares_at_the_fermi_level_percent": {"Y 4d": 48, "Ag 4d": 4, "Au 5d": 3, "the rest": 44}, "states_at_the_fermi_level_per_eV_per_atom_of_its_element": {"Y 4d": 0.68, "Ag 4d": 0.041, "Au 5d": 0.049}}, "ground_state": {"method": "r²SCAN", "program": "our DFT code", "energy_above_hull_meV_per_atom": 83, "magnetic_order": "none"}, "notes_on_the_results": {"notes": ["Within 1.5 eV of the Fermi level the density of states, per eV and atom and averaged over about 0.1 eV, is highest (1.06) at +1.10 eV. It stays above half of that from +0.78 to +1.38 eV. Within 1.5 eV of the Fermi level it is lowest (0.32) at −0.80 eV.", "The rest of the states lies in shells that aren't named, such as most elements' outer s, or in no orbital, as between the atoms. At the Fermi level it is so large that the named shells are a poor description. Most metals' empty p shells aren't projected on, so their neighbours' counts and shares take in part of that weight."]}, "run_times": {"this_property": ["Our DFT code, r²SCAN single point with density of states (7 atoms, 810 k-points, 5,202-point k-mesh for the density of states): 56 s on 16 vCPUs (Intel Xeon)."]}}